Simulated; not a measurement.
{"formula": "C13H14N2O3S", "space_group": "P-1", "property": "electric field gradients and quadrupole couplings", "method": {"name": "r²SCAN+rVV10", "program": "dft", "known_error": "In our tests on 74 crystals, 83 quadrupole couplings of various elements lay typically 10% from the measured ones, and within 25% four times in five, though small ones can be far off."}, "notes": ["The gradients are for atoms at rest. Vzz is the tensor's principal value of largest size. A coupling is the size of eQVzz/h, for the isotope's tabulated quadrupole moment Q (Stone, IAEA, INDC(NDS)-0833, 2021). A site's number counts its element's sites in the structure's order.", "Our tests had no ²H, and no ¹⁴N in a molecule. Where water or a CH₃, NH₃ or NH₄ group turns, a measured coupling is an average, and can be far smaller.", "The remaining notes are on the crystal's structure and ground state.", "In a crystal of molecules, the gap in r²SCAN+rVV10 was typically 35 to 45% narrower than by G₀W₀ in our tests."], "caution": "Some of these results are doubtful; see the notes after them.", "values": {"sites": {"C1": {"Vzz_1e21_V_per_m2": 3.02, "asymmetry": 0.14}, "C2": {"Vzz_1e21_V_per_m2": 2.39, "asymmetry": 0.76}, "C3": {"Vzz_1e21_V_per_m2": 2.61, "asymmetry": 0.35}, "C4": {"Vzz_1e21_V_per_m2": 3.4, "asymmetry": 0.93}, "C5": {"Vzz_1e21_V_per_m2": 3.22, "asymmetry": 0.19}, "C6": {"Vzz_1e21_V_per_m2": 2.78, "asymmetry": 0.34}, "C7": {"Vzz_1e21_V_per_m2": 5.14, "asymmetry": 0.08}, "C8": {"Vzz_1e21_V_per_m2": 2.96, "asymmetry": 0.15}, "C9": {"Vzz_1e21_V_per_m2": 4.14, "asymmetry": 0.26}, "C10": {"Vzz_1e21_V_per_m2": 3.25, "asymmetry": 0.04}, "C11": {"Vzz_1e21_V_per_m2": 3.37, "asymmetry": 0.85}, "C12": {"Vzz_1e21_V_per_m2": 3.22, "asymmetry": 0.15}, "C13": {"Vzz_1e21_V_per_m2": -1.67, "asymmetry": 1.0}, "H1": {"Vzz_1e21_V_per_m2": 2.69, "asymmetry": 0.11, "isotope": "2H", "quadrupole_coupling_size_MHz": 0.186, "highest_NQR_line_MHz": 0.144}, "H2": {"Vzz_1e21_V_per_m2": 2.89, "asymmetry": 0.07, "isotope": "2H", "quadrupole_coupling_size_MHz": 0.199, "highest_NQR_line_MHz": 0.153}, "H3": {"Vzz_1e21_V_per_m2": 2.92, "asymmetry": 0.18, "isotope": "2H", "quadrupole_coupling_size_MHz": 0.202, "highest_NQR_line_MHz": 0.16}, "H4": {"Vzz_1e21_V_per_m2": 2.86, "asymmetry": 0.06, "isotope": "2H", "quadrupole_coupling_size_MHz": 0.198, "highest_NQR_line_MHz": 0.151}, "H5": {"Vzz_1e21_V_per_m2": 2.99, "asymmetry": 0.21, "isotope": "2H", "quadrupole_coupling_size_MHz": 0.207, "highest_NQR_line_MHz": 0.166}, "H6": {"Vzz_1e21_V_per_m2": 2.71, "asymmetry": 0.1, "isotope": "2H", "quadrupole_coupling_size_MHz": 0.187, "highest_NQR_line_MHz": 0.145}, "H7": {"Vzz_1e21_V_per_m2": 2.65, "asymmetry": 0.05, "isotope": "2H", "quadrupole_coupling_size_MHz": 0.183, "highest_NQR_line_MHz": 0.14}, "H8": {"Vzz_1e21_V_per_m2": 2.73, "asymmetry": 0.04, "isotope": "2H", "quadrupole_coupling_size_MHz": 0.189, "highest_NQR_line_MHz": 0.144}, "H9": {"Vzz_1e21_V_per_m2": 2.87, "asymmetry": 0.06, "isotope": "2H", "quadrupole_coupling_size_MHz": 0.199, "highest_NQR_line_MHz": 0.152}, "H10": {"Vzz_1e21_V_per_m2": 2.68, "asymmetry": 0.11, "isotope": "2H", "quadrupole_coupling_size_MHz": 0.185, "highest_NQR_line_MHz": 0.144}, "H11": {"Vzz_1e21_V_per_m2": 2.63, "asymmetry": 0.06, "isotope": "2H", "quadrupole_coupling_size_MHz": 0.182, "highest_NQR_line_MHz": 0.139}, "H12": {"Vzz_1e21_V_per_m2": 2.88, "asymmetry": 0.11, "isotope": "2H", "quadrupole_coupling_size_MHz": 0.199, "highest_NQR_line_MHz": 0.154}, "H13": {"Vzz_1e21_V_per_m2": 2.88, "asymmetry": 0.05, "isotope": "2H", "quadrupole_coupling_size_MHz": 0.199, "highest_NQR_line_MHz": 0.152}, "H14": {"Vzz_1e21_V_per_m2": 2.85, "asymmetry": 0.05, "isotope": "2H", "quadrupole_coupling_size_MHz": 0.197, "highest_NQR_line_MHz": 0.15}, "O1": {"Vzz_1e21_V_per_m2": -14.5, "asymmetry": 0.04, "isotope": "17O", "quadrupole_coupling_size_MHz": 8.99, "highest_NQR_line_MHz": 2.7}, "O2": {"Vzz_1e21_V_per_m2": 15.5, "asymmetry": 0.38, "isotope": "17O", "quadrupole_coupling_size_MHz": 9.59, "highest_NQR_line_MHz": 2.8}, "O3": {"Vzz_1e21_V_per_m2": -14.6, "asymmetry": 0.26, "isotope": "17O", "quadrupole_coupling_size_MHz": 9.04, "highest_NQR_line_MHz": 2.68}, "N1": {"Vzz_1e21_V_per_m2": -6.84, "asymmetry": 0.57, "Vzz_axis": "at 88° to the line to its nearest atom, an H", "isotope": "14N", "quadrupole_coupling_size_MHz": 3.38, "highest_NQR_line_MHz": 3.02}, "N2": {"Vzz_1e21_V_per_m2": -6.64, "asymmetry": 0.47, "Vzz_axis": "at 89° to the line to its nearest atom, an H", "isotope": "14N", "quadrupole_coupling_size_MHz": 3.28, "highest_NQR_line_MHz": 2.85}, "S": {"Vzz_1e21_V_per_m2": 20.3, "asymmetry": 0.69, "isotope": "33S", "quadrupole_coupling_size_MHz": 34.0, "highest_NQR_line_MHz": 18.3}}}, "structure": {"cell": {"a": 4.843, "b": 11.437, "c": 12.264, "alpha": 114.03, "beta": 89.31, "gamma": 95.27}, "sites": [["C", "2i", 0.0201, 0.3501, 0.247], ["C", "2i", 0.0201, 0.91, 0.1505], ["C", "2i", 0.0283, 0.5788, 0.8198], ["C", "2i", 0.1115, 0.8505, 0.4194], ["C", "2i", 0.1464, 0.5333, 0.2008], ["C", "2i", 0.2149, 0.906, 0.3321], ["C", "2i", 0.2349, 0.8169, 0.5875], ["C", "2i", 0.2344, 0.3905, 0.3319], ["C", "2i", 0.2462, 0.6178, 0.911], ["C", "2i", 0.3623, 0.5732, 0.285], ["C", "2i", 0.3743, 0.2475, 0.9568], ["C", "2i", 0.4059, 0.5024, 0.3513], ["C", "2i", 0.4257, 0.7243, 0.9458], ["H", "2i", 0.0443, 0.8494, 0.6336], ["H", "2i", 0.1087, 0.7383, 0.7688], ["H", "2i", 0.1216, 0.2146, 0.7803], ["H", "2i", 0.1138, 0.5879, 0.1483], ["H", "2i", 0.1828, 0.1011, 0.9976], ["H", "2i", 0.2107, 0.7126, 0.5386], ["H", "2i", 0.2382, 1.0109, 0.378], ["H", "2i", 0.2657, 0.5535, 0.9553], ["H", "2i", 0.2705, 0.3338, 0.3819], ["H", "2i", 0.4089, 0.8477, 0.6512], ["H", "2i", 0.4231, 0.877, 0.3045], ["H", "2i", 0.4264, 0.7924, 0.905], ["H", "2i", 0.4218, 0.4674, 0.5846], ["H", "2i", 0.5012, 0.6578, 0.2979], ["O", "2i", 0.1129, 0.2087, 0.588], ["O", "2i", 0.3009, 0.8761, 0.5056], ["O", "2i", 0.377, 0.3082, 0.8934], ["N", "2i", 0.0208, 0.8622, 0.2328], ["N", "2i", 0.1788, 0.1447, 0.9394], ["S", "2i", 0.2436, 0.0328, 0.153]], "relaxed_in": "r²SCAN+rVV10", "starting_structure": "a measured one from the Crystallography Open Database"}, "ground_state": {"method": "r²SCAN+rVV10", "program": "dft", "energy_above_hull_meV_per_atom": 196, "magnetic_order": "none"}, "notes_on_the_results": {"notes": ["By Löwdin's projections, N1's p orbital along the axis of Vzz holds 1.57 electrons, and the two across it 1.24 each on average; N2's p orbital along the axis of Vzz holds 1.56 electrons, and the two across it 1.24 each on average. These counts move charge from anions to cations, so they compare only between sites with like neighbours, and to about 0.03 electron. In our tests such counts followed large changes of a gradient, but not always those of about 10%.", "Where the asymmetry is near 1, Vzz's sign and axis say little.", "The remaining notes are on the crystal's structure and ground state.", "Its volume ends 8% smaller than in the measured structure from which it began. The calculation leaves out thermal and zero-point expansion."]}, "run_times": {"this_property": ["r²SCAN+rVV10 single point with electric field gradients (66 atoms, 72 k-points): 31 s on 16 vCPUs (Intel Xeon).", "r²SCAN+rVV10 single point (66 atoms, 72 k-points): 60 s on 16 vCPUs (Intel Xeon).", "Together these used 24 vCPU-minutes."]}}